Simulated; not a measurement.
{"series": "V through openings in monolayer 1H-MoTe₂", "what_changes": "the opening", "about": "These values are gathered from the members' own records, and the series may have further members that aren't given here. A pair of members is compared in the methods that have both. The methods disagree on it if two put it in opposite orders, each by more than any stated margin, and it's otherwise too close to tell if one is within that margin. Signs are counted likewise. A percentage is null where the mean size is within the margin. Agreement between methods doesn't show that they're right.", "quantities": [{"quantity": "the barrier for one neutral atom to pass through, from where it lands on the upper face (0 where it falls into the opening; a low one can hide a deep trap, as it leaves out the energy to get away), in eV", "methods_and_checks": ["Plane-wave PAW DFT in our DFT code, on a neutral, free-standing sheet. r²SCAN+rVV10 (in TaS₂ and NbS₂, rev-vdW-DF2) relaxed the minima and paths, which the learned potential PET-MAD-S 1.6 proposed, and the other functionals are single points at its structures. The barriers are unchecked, as we found no measured one for a metal's passage through a known opening. Against related measurements, mostly on supported sheets or bulk crystals, r²SCAN+rVV10 missed two of our marks. Taking a top under the free atom's energy plus 0.3 eV as passable, it gave 4 of 5 reported outcomes (3 of them inferred with DFT's help), but not the only one that was blocked, Au at bilayer silica. For K on graphene it gave a binding 46% (0.46 eV) stronger, and a height just over 7% lower, than those on graphite, against marks of 25% and 7%. It met our marks on 6 bond lengths in graphene's holes (1.2% off on average; 4 are EXAFS fits of N-doped carbon powders) and on adatoms' sites and magnetism (5 of 6 right, but not Co's site). The search can miss a lower path or minimum. A second one, with other random starts and twice the effort, moved 5 of 58 random cases' barriers by over 0.1 eV: one down by 0.4 eV (53%), and four up by 8 to 14%. Another learned potential led DFT to a barrier over 0.1 eV lower in 2 of 27 (by 4 to 5%), and to such a deeper minimum in 1 of 28 (by 7% of its binding). Cells about twice as large moved 10 barriers by 0.05 eV on average (1.5% of their mean, but 45% of the smallest), and their binding energies by up to 7%, though the cases that depend most on the k-mesh weren't among them. In 4 cases VASP, on the same structures, differed by up to 0.02 eV in the barrier (at most 8%) and up to 0.13 eV in the binding energy (29% of that one)."], "members": [{"member": "O in place of one Te of the upper face", "note": "A trap lies on the path, out of which the atom has to climb about 2.6 eV in r²SCAN+rVV10, more than the barrier from above. On the way from below the atom meets a trap, out of which it has to climb about 1.2 eV in r²SCAN+rVV10, more than the barrier from that side.", "r²SCAN+rVV10": 1.53, "HSE06+rVV10": 1.82, "rev-vdW-DF2": 1.25, "RPBE": 1.22}, {"member": "no defect", "note": "A trap lies on the path, out of which the atom has to climb about 2.6 eV in r²SCAN+rVV10, more than the barrier from above. In r²SCAN+rVV10 the cell's moment is 5 μB at the upper landing and 3 at the top, so the barrier assumes that the spin changes freely on the way.", "r²SCAN+rVV10": 1.0, "HSE06+rVV10": 1.0, "rev-vdW-DF2": 0.87, "RPBE": 0.93}, {"member": "one Mo vacancy", "note": "A trap lies on the path, out of which the atom has to climb about 6.0 eV in r²SCAN+rVV10, more than the barrier from above. In r²SCAN+rVV10 the opening holds the atom 6.9 eV more tightly than the perfect sheet does, so getting away costs more than passing.", "r²SCAN+rVV10": 0.07, "HSE06+rVV10": 0.12, "rev-vdW-DF2": 0.0, "RPBE": 0.01}, {"member": "one Te vacancy in the upper face", "note": "From above the atom can stop at a height of 1.8 Å, but a way that never rises more than 0.1 eV above that leads on to a minimum that is 0.14 eV lower, in r²SCAN+rVV10 on the coarser k-mesh. So that minimum is taken as the landing. On the way from below the atom meets a trap, out of which it has to climb about 0.8 eV in r²SCAN+rVV10, more than the barrier from that side. A negative barrier means that those single points put the top's structure under the landing's, so that they show no barrier at that structure. In r²SCAN+rVV10 the cell's moment is 1 μB at the upper landing and 3 at the top, so the barrier assumes that the spin changes freely on the way. The top is a crossing of two electronic states, and not a smooth saddle. Other functionals would put that crossing elsewhere, so their single points there are probably too low.", "r²SCAN+rVV10": 2.55, "HSE06+rVV10": 2.07, "rev-vdW-DF2": 3.18, "RPBE": 2.85}, {"member": "two Te vacancies, one in each face and as close as they can be", "note": "In r²SCAN+rVV10 the opening holds the atom 2.1 eV more tightly than the perfect sheet does, so getting away costs more than passing.", "r²SCAN+rVV10": 0.78, "HSE06+rVV10": 0.6, "rev-vdW-DF2": 0.92, "RPBE": 0.87}], "agreement": {"margin": 0.1, "all methods": {"on_each_member's_sign": {"agree": 4, "disagree": 0, "too_close_to_tell": 1}, "on_each_pair's_order": {"agree": 9, "disagree": 0, "too_close_to_tell": 1}}, "HSE06+rVV10 against r²SCAN+rVV10": {"on_each_member's_sign": {"agree": 4, "disagree": 0, "too_close_to_tell": 1}, "on_each_pair's_order": {"agree": 10, "disagree": 0}, "mean_difference": -0.064, "mean_absolute_difference_as_percent_of_the_mean_size": 16.9, "mean_absolute_difference_in_changes_between_members_as_percent_of_their_mean_size": 31.0}, "rev-vdW-DF2 against r²SCAN+rVV10": {"on_each_member's_sign": {"agree": 4, "disagree": 0, "too_close_to_tell": 1}, "on_each_pair's_order": {"agree": 9, "disagree": 0, "too_close_to_tell": 1}, "mean_difference": 0.058, "mean_absolute_difference_as_percent_of_the_mean_size": 21.1, "mean_absolute_difference_in_changes_between_members_as_percent_of_their_mean_size": 36.6}, "RPBE against r²SCAN+rVV10": {"on_each_member's_sign": {"agree": 4, "disagree": 0, "too_close_to_tell": 1}, "on_each_pair's_order": {"agree": 9, "disagree": 0, "too_close_to_tell": 1}, "mean_difference": -0.01, "mean_absolute_difference_as_percent_of_the_mean_size": 14.0, "mean_absolute_difference_in_changes_between_members_as_percent_of_their_mean_size": 24.2}}}, {"quantity": "the atom's binding energy in the deepest minimum that was found at the opening with the sheet's atoms in their places, from the free atom (positive where it binds), in eV", "methods_and_checks": ["Plane-wave PAW DFT in our DFT code, on a neutral, free-standing sheet. r²SCAN+rVV10 (in TaS₂ and NbS₂, rev-vdW-DF2) relaxed the minima and paths, which the learned potential PET-MAD-S 1.6 proposed, and the other functionals are single points at its structures. The barriers are unchecked, as we found no measured one for a metal's passage through a known opening. Against related measurements, mostly on supported sheets or bulk crystals, r²SCAN+rVV10 missed two of our marks. Taking a top under the free atom's energy plus 0.3 eV as passable, it gave 4 of 5 reported outcomes (3 of them inferred with DFT's help), but not the only one that was blocked, Au at bilayer silica. For K on graphene it gave a binding 46% (0.46 eV) stronger, and a height just over 7% lower, than those on graphite, against marks of 25% and 7%. It met our marks on 6 bond lengths in graphene's holes (1.2% off on average; 4 are EXAFS fits of N-doped carbon powders) and on adatoms' sites and magnetism (5 of 6 right, but not Co's site). The search can miss a lower path or minimum. A second one, with other random starts and twice the effort, moved 5 of 58 random cases' barriers by over 0.1 eV: one down by 0.4 eV (53%), and four up by 8 to 14%. Another learned potential led DFT to a barrier over 0.1 eV lower in 2 of 27 (by 4 to 5%), and to such a deeper minimum in 1 of 28 (by 7% of its binding). Cells about twice as large moved 10 barriers by 0.05 eV on average (1.5% of their mean, but 45% of the smallest), and their binding energies by up to 7%, though the cases that depend most on the k-mesh weren't among them. In 4 cases VASP, on the same structures, differed by up to 0.02 eV in the barrier (at most 8%) and up to 0.13 eV in the binding energy (29% of that one)."], "members": [{"member": "O in place of one Te of the upper face", "r²SCAN+rVV10": 3.69, "HSE06+rVV10": 3.59, "rev-vdW-DF2": 4.12, "RPBE": 3.2}, {"member": "no defect", "r²SCAN+rVV10": 4.04, "HSE06+rVV10": 3.89, "rev-vdW-DF2": 4.52, "RPBE": 3.63}, {"member": "one Mo vacancy", "r²SCAN+rVV10": 8.71, "HSE06+rVV10": 8.14, "rev-vdW-DF2": 9.23, "RPBE": 8.47}, {"member": "one Te vacancy in the upper face", "note": "The top is a crossing of two electronic states, and not a smooth saddle. Other functionals would put that crossing elsewhere, so their single points there are probably too low.", "r²SCAN+rVV10": 4.49, "HSE06+rVV10": 4.4, "rev-vdW-DF2": 4.75, "RPBE": 4.0}, {"member": "two Te vacancies, one in each face and as close as they can be", "r²SCAN+rVV10": 3.96, "HSE06+rVV10": 3.59, "rev-vdW-DF2": 4.53, "RPBE": 3.75}], "agreement": {"margin": 0.1, "all methods": {"on_each_member's_sign": {"agree": 5, "disagree": 0}, "on_each_pair's_order": {"agree": 8, "disagree": 1, "too_close_to_tell": 1}}, "HSE06+rVV10 against r²SCAN+rVV10": {"on_each_member's_sign": {"agree": 5, "disagree": 0}, "on_each_pair's_order": {"agree": 8, "disagree": 0, "too_close_to_tell": 2}, "mean_difference": -0.256, "mean_absolute_difference_as_percent_of_the_mean_size": 5.1, "mean_absolute_difference_in_changes_between_members_as_percent_of_their_mean_size": 11.6}, "rev-vdW-DF2 against r²SCAN+rVV10": {"on_each_member's_sign": {"agree": 5, "disagree": 0}, "on_each_pair's_order": {"agree": 9, "disagree": 0, "too_close_to_tell": 1}, "mean_difference": 0.452, "mean_absolute_difference_as_percent_of_the_mean_size": 9.1, "mean_absolute_difference_in_changes_between_members_as_percent_of_their_mean_size": 6.7}, "RPBE against r²SCAN+rVV10": {"on_each_member's_sign": {"agree": 5, "disagree": 0}, "on_each_pair's_order": {"agree": 9, "disagree": 0, "too_close_to_tell": 1}, "mean_difference": -0.368, "mean_absolute_difference_as_percent_of_the_mean_size": 7.4, "mean_absolute_difference_in_changes_between_members_as_percent_of_their_mean_size": 7.7}}}]}